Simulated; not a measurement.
{"formula": "Ag2Al2SeS3", "space_group": "C2", "property": "band gap under pressure", "method": {"name": "r²SCAN, from cells of slightly less and more volume with the shape and atoms relaxed, at 0 K", "program": "dft", "known_error": "In our tests of r²SCAN on nine mostly stiff crystals without moments, the gap's dE/d ln V was on average 1.0 eV from the measured one and its dE/dP 7 meV per GPa, though a soft crystal's error per GPa can be many times that."}, "notes": ["The remaining notes are on the crystal's structure and ground state.", "r²SCAN puts Cu's and Ag's filled d levels too high, so such a compound's gap is typically 0.6 to 1.1 eV too narrow, and can close."], "structure": {"cell": {"a": 11.923, "b": 5.751, "c": 5.847, "beta": 118.54}, "sites": [["Ag", "4c", 0.134, 0, 0.8711], ["Al", "4c", 0.127, 0.5176, 0.3822], ["Se", "2a", 0, 0.2956, 0], ["S", "2b", 0, 0.7198, 0.5], ["S", "4c", 0.2508, 0.2668, 0.7026]], "relaxed_in": "r²SCAN", "starting_structure": "a calculated one from the Open Quantum Materials Database"}, "values": {"gap_slope_with_pressure_meV_per_GPa": 53.5, "gap_slope_with_log_volume_eV": -3.57, "least_direct_gap_slope_with_log_volume_eV": -3.21, "hydrostatic_bulk_modulus_GPa": 66.7}, "ground_state": {"method": "r²SCAN", "program": "dft", "energy_above_hull_meV_per_atom": 3, "band_gap_eV": 2.31, "magnetic_order": "none"}, "notes_on_the_results": {"notes": ["With 2% less and more volume (steps of 0.02 in ln V), and the shape and atoms relaxed, the pressure changes by +1.39 and −1.27 GPa, which is a bulk modulus of 66.7 GPa. Each 1% of volume changes a by 0.37%, b by 0.33% and c by 0.26%, and the angles too.", "The r²SCAN gap changes by +72 meV when squeezed and by −71 meV when stretched, so dE/d ln V is −3.57 eV and dE/dP is 53.5 meV per GPa.", "The least direct gap changes by +65 meV when squeezed and by −64 meV when stretched, so its dE/d ln V is −3.21 eV and its dE/dP is 48.2 meV per GPa."]}, "run_times": {"this_property": ["r²SCAN relaxation in a fixed cell, 7 runs (8 atoms, 245 k-points): from 9 s (1 step) to 66 s (7 steps) on 16 vCPUs, summing to 2.8 min.", "r²SCAN single point with band energies, 3 runs (8 atoms, 60 k-points, bands at 65 k-points): 12 to 20 s each on 4 vCPUs, summing to 44 s.", "Together these used 48 vCPU-minutes."]}}